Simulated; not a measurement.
{"series": "Al(CH3)I* → AlI* + CH3*, on the clean faces of conductors", "what_changes": "the face", "about": "These values are gathered from the members' own records, and the series may have further members that aren't given here. A pair of members is compared in the methods that have both. The methods disagree on it if two put it in opposite orders, each by more than any stated margin, and it's otherwise too close to tell if one is within that margin. Signs are counted likewise. A percentage is null where the mean size is within the margin. Agreement between methods doesn't show that they're right.", "quantities": [{"quantity": "the reaction's energy, in eV", "methods_and_checks": ["Plane-wave PAW DFT. rev-vdW-DF2 made the structures and vibrations, from starts that learned potentials proposed, and r²SCAN+rVV10, optB88-vdW and RPBE are single points on those structures. optB88-vdW is close kin to rev-vdW-DF2, so their agreement shows little, and RPBE has no dispersion, so it binds large fragments too weakly. A star marks what is adsorbed. Each fragment is alone in its cell on a clean face, where a film that grows is crowded and rough. Energies are electronic, with no zero-point energy unless they say so. Against 9 binding energies of H, O and small molecules on Ru, Rh and Ir, derived from measurements, the mean absolute error was 0.33 eV (29% of the mean size) in rev-vdW-DF2, 0.49 (43%) in r²SCAN+rVV10, 0.33 (29%) in optB88-vdW and 0.29 (25%) in RPBE. In rev-vdW-DF2, all of them were too strong. RPBE's error is mostly that of NH₃ and two alkanes, which it binds too weakly or not at all. In rev-vdW-DF2, 7 differences between them of over 0.2 eV (0.61 on average) were 25% off, and 100% had the right sign. So rev-vdW-DF2 missed our pass mark (0.2 eV and 25%, with differences under 50% off and 85% right in sign). Trends between faces are barely tested. No measured case had a halogen, a precursor or a large ligand, or was on Mo or a compound. In all 26 whole reactions that were checked against tabulated enthalpies (of metal halides, carbonyls and RuO₄), all four methods put the way from the gaseous precursor to the film too far uphill, by a mean 1.6 to 1.9 eV a molecule (47% to 57% of the mean size). Their spread doesn't show this error, and how it's shared among the steps is unknown."], "members": [{"member": "Al₃Sc(111)", "rev-vdW-DF2": 0.4, "r²SCAN+rVV10": 0.28, "optB88-vdW": 0.42, "RPBE": 0.35}, {"member": "Al₃Ta(110)", "note": "AlI* moves an atom of the slab by 0.86 Å, so it doesn't simply lie on the face as that was cut.", "rev-vdW-DF2": 0.59, "r²SCAN+rVV10": 0.78, "optB88-vdW": 0.55, "RPBE": 0.58}, {"member": "Al₃Ti(110)", "rev-vdW-DF2": 0.51, "r²SCAN+rVV10": 0.56, "optB88-vdW": 0.49, "RPBE": 0.39}, {"member": "Cu(111)", "rev-vdW-DF2": 0.9, "r²SCAN+rVV10": 0.9, "optB88-vdW": 0.93, "RPBE": 0.83}, {"member": "D0₂₃-ZrAl₃(110)", "rev-vdW-DF2": 0.37, "r²SCAN+rVV10": 0.34, "optB88-vdW": 0.36, "RPBE": 0.26}, {"member": "Mo(110)", "note": "Al(CH3)I* has a pose 0.29 eV lower in rev-vdW-DF2 that counts as broken, though its Al–I distance is only 3.50 Å, so its energy depends on where a bond is taken to end.", "rev-vdW-DF2": 0.05, "r²SCAN+rVV10": 0.08, "optB88-vdW": 0.15, "RPBE": 0.45}, {"member": "Mo(111)", "rev-vdW-DF2": -0.08, "r²SCAN+rVV10": -0.1, "optB88-vdW": -0.07, "RPBE": -0.02}, {"member": "γ-TiAl(110)", "rev-vdW-DF2": 0.35, "r²SCAN+rVV10": 0.39, "optB88-vdW": 0.33, "RPBE": 0.26}, {"member": "η₂-CuAl(001)", "rev-vdW-DF2": -0.07, "r²SCAN+rVV10": 0.03, "optB88-vdW": -0.1, "RPBE": 0.0}, {"member": "θ-CuAl₂(001)", "rev-vdW-DF2": 0.23, "r²SCAN+rVV10": 0.33, "optB88-vdW": 0.29, "RPBE": 0.26}, {"member": "θ-CuAl₂(101)", "rev-vdW-DF2": 0.15, "r²SCAN+rVV10": 0.06, "optB88-vdW": 0.21, "RPBE": 0.02}], "agreement": {"margin": 0.05, "all methods but RPBE": {"on_each_member's_sign": {"agree": 9, "disagree": 0, "too_close_to_tell": 2}, "on_each_pair's_order": {"agree": 45, "disagree": 2, "too_close_to_tell": 8}}, "all methods": {"on_each_member's_sign": {"agree": 7, "disagree": 0, "too_close_to_tell": 4}, "on_each_pair's_order": {"agree": 38, "disagree": 8, "too_close_to_tell": 9}}, "r²SCAN+rVV10 against rev-vdW-DF2": {"on_each_member's_sign": {"agree": 9, "disagree": 0, "too_close_to_tell": 2}, "on_each_pair's_order": {"agree": 46, "disagree": 0, "too_close_to_tell": 9}, "mean_difference": 0.0227, "mean_absolute_difference_as_percent_of_the_mean_size": 20.8, "mean_absolute_difference_in_changes_between_members_as_percent_of_their_mean_size": 30.1}, "optB88-vdW against rev-vdW-DF2": {"on_each_member's_sign": {"agree": 10, "disagree": 0, "too_close_to_tell": 1}, "on_each_pair's_order": {"agree": 50, "disagree": 0, "too_close_to_tell": 5}, "mean_difference": 0.0145, "mean_absolute_difference_as_percent_of_the_mean_size": 10.8, "mean_absolute_difference_in_changes_between_members_as_percent_of_their_mean_size": 15.0}, "RPBE against rev-vdW-DF2": {"on_each_member's_sign": {"agree": 7, "disagree": 0, "too_close_to_tell": 4}, "on_each_pair's_order": {"agree": 40, "disagree": 6, "too_close_to_tell": 9}, "mean_difference": -0.00182, "mean_absolute_difference_as_percent_of_the_mean_size": 30.8, "mean_absolute_difference_in_changes_between_members_as_percent_of_their_mean_size": 44.1}}}, {"quantity": "the barrier, as the rise from the reactants to the highest of them, the top and the products, in eV", "methods_and_checks": ["Plane-wave PAW DFT. rev-vdW-DF2 made the structures and vibrations, from starts that learned potentials proposed, and r²SCAN+rVV10, optB88-vdW and RPBE are single points on those structures. optB88-vdW is close kin to rev-vdW-DF2, so their agreement shows little, and RPBE has no dispersion, so it binds large fragments too weakly. A star marks what is adsorbed. Each fragment is alone in its cell on a clean face, where a film that grows is crowded and rough. Energies are electronic, with no zero-point energy unless they say so. Against 15 barriers of small molecules on Ru, Rh, Ir and NiAl, derived from measurements (three are those of functionals that match molecular beams, one of them RPBE), the mean absolute error was 0.41 eV (46% of the mean size) in rev-vdW-DF2, 0.50 (55%) in r²SCAN+rVV10, 0.35 (39%) in optB88-vdW and 0.16 (18%) in RPBE. On average rev-vdW-DF2 put the 7 from the gas 0.56 eV (77%) too low, the 5 splittings on the surface 0.29 eV (31%) too low and the 3 recombinations 0.28 eV (22%) too high. In rev-vdW-DF2, 29 differences between them of over 0.2 eV (0.87 on average) were 58% off, and 86% had the right sign. So rev-vdW-DF2 missed our pass mark (0.2 eV and 25%, with differences under 50% off and 85% right in sign). RPBE met it. Trends between faces are barely tested. No measured case had a halogen, a precursor or a large ligand, or was on Mo or a silicide. In all 26 whole reactions that were checked against tabulated enthalpies (of metal halides, carbonyls and RuO₄), all four methods put the way from the gaseous precursor to the film too far uphill, by a mean 1.6 to 1.9 eV a molecule (47% to 57% of the mean size). Their spread doesn't show this error, and how it's shared among the steps is unknown."], "members": [{"member": "Al₃Sc(111)", "rev-vdW-DF2": 1.18, "r²SCAN+rVV10": 1.18, "optB88-vdW": 1.2, "RPBE": 1.21}, {"member": "Al₃Ta(110)", "note": "AlI* moves an atom of the slab by 0.86 Å, so it doesn't simply lie on the face as that was cut. On a rigid slab the saddle has no imaginary mode, so its lowest one is left out of the rates. The top moves an atom of the slab by 0.76 Å, so it doesn't simply lie on the face as that was cut.", "r²SCAN+rVV10": 0.9, "RPBE": 0.87}, {"member": "Al₃Ti(110)", "rev-vdW-DF2": 0.51, "r²SCAN+rVV10": 0.56, "optB88-vdW": 0.49, "RPBE": 0.47}, {"member": "D0₂₃-ZrAl₃(110)", "rev-vdW-DF2": 0.4, "r²SCAN+rVV10": 0.39, "optB88-vdW": 0.41, "RPBE": 0.39}, {"member": "Mo(110)", "note": "On the lowest proposed path DFT found no saddle, and its start relaxed straight to the products. Al(CH3)I* has a pose 0.29 eV lower in rev-vdW-DF2 that counts as broken, though its Al–I distance is only 3.50 Å, so its energy depends on where a bond is taken to end. ", "rev-vdW-DF2": 1.15, "r²SCAN+rVV10": 1.15, "optB88-vdW": 1.2, "RPBE": 1.15}, {"member": "Mo(111)", "rev-vdW-DF2": 0.37, "r²SCAN+rVV10": 0.45, "optB88-vdW": 0.33, "RPBE": 0.31}, {"member": "γ-TiAl(110)", "rev-vdW-DF2": 0.4, "r²SCAN+rVV10": 0.41, "optB88-vdW": 0.4, "RPBE": 0.42}, {"member": "η₂-CuAl(001)", "rev-vdW-DF2": 0.65, "r²SCAN+rVV10": 0.78, "optB88-vdW": 0.61, "RPBE": 0.61}, {"member": "θ-CuAl₂(001)", "rev-vdW-DF2": 0.6, "r²SCAN+rVV10": 0.6, "optB88-vdW": 0.7, "RPBE": 0.77}, {"member": "θ-CuAl₂(101)", "rev-vdW-DF2": 0.72, "r²SCAN+rVV10": 0.71, "optB88-vdW": 0.8, "RPBE": 0.71}]}]}